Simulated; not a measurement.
{"formula": "YTiN2", "space_group": "R-3m", "property": "orbital make-up of the electronic states", "method": {"name": "r²SCAN, with Löwdin's projections of the states", "program": "our DFT code", "known_error": "In our tests on 61 crystals, our DFT code and VASP agreed within 0.05 eV on a centre and 1 point on a share nine times in ten, but another choice of orbitals often changes a share by 10 to 60% of itself, and typically moves a centre by 0.1 eV, or by 0.3 for an early metal's d and 0.7 for a metal's p."}, "notes": ["Our DFT code projects the states on free atoms' orbitals, made orthogonal by Löwdin's method, and our own script averages over energy, so counts and shares are approximate.", "A shell's centre is the mean energy of the middle 80% of its filled states, over all its element's atoms, and its marks are the means around their 10% and 90% points. Its count includes its share of the bonds, so a formally empty shell has one too.", "What a shell has below the lowest energy that is counted, as in the 2s bands of N, O and F, is left out, so its count can be short.", "Energies are from the Fermi level, and states are counted down to −12 eV. A shell may have gaps between its marks, so its centre is a mean and needn't be a level. Weight in a distant band can pull a mark far out, and the centre too.", "Densities of states are of both spins, and are converged to about 5%, except beside narrow peaks and in dips. Those at the Fermi level are averaged over about 0.1 eV, so beside a steep edge they take in its tail.", "The rest of the states lies in shells that aren't named, such as most elements' outer s, or in no orbital, as between the atoms. Most metals' empty p shells aren't projected on, so their neighbours' counts and shares take in part of that weight.", "The d shell of Y is wide enough to take in part of the neighbours' states, so its weight in the filled states and at the Fermi level can be too high."], "values": {"filled_shells": {"Y 4d": {"electrons_per_atom": 1.6, "centre_eV": -3.94, "lower_mark_eV": -5.9, "upper_mark_eV": -0.8}, "Ti 3d": {"electrons_per_atom": 2.3, "centre_eV": -3.7, "lower_mark_eV": -5.6, "upper_mark_eV": -0.4}, "N 2p": {"electrons_per_atom": 4.2, "centre_eV": -4.32, "lower_mark_eV": -5.8, "upper_mark_eV": -2.9}}, "states_at_the_fermi_level_per_eV_per_atom": 0.33, "mean_states_per_eV_per_atom_in_ranges_from_the_fermi_level": {"−1.5 to 0 eV": 0.16, "−0.3 to 0 eV": 0.28, "0 to 0.3 eV": 0.37, "0 to 1.5 eV": 0.5}, "shares_at_the_fermi_level_percent": {"Ti 3d": 64, "Y 4d": 20, "N 2p": 14, "the rest": 2}, "states_at_the_fermi_level_per_eV_per_atom_of_its_element": {"Y 4d": 0.25, "Ti 3d": 0.83, "N 2p": 0.091}}, "structure": {"cell": {"a": 3.196, "c": 15.905}, "sites": [["Y", "3a", 0, 0, 0], ["Ti", "3b", 0, 0, 0.5], ["N", "6c", 0, 0, 0.2393]], "relaxed_in": "r²SCAN", "starting_structure": "a calculated one from the Alexandria database"}, "ground_state": {"method": "r²SCAN", "program": "our DFT code", "energy_above_hull_meV_per_atom": 120, "magnetic_order": "none"}, "notes_on_the_results": {"notes": ["Within 1.5 eV of the Fermi level the density of states, per eV and atom and averaged over about 0.1 eV, is highest (1.22) at the upper end of that range. Within 1.5 eV of the Fermi level it is lowest (0.051) at the lower end of that range."]}, "run_times": {"this_property": ["Our DFT code, r²SCAN single point with density of states (4 atoms, 13×13×13 k-mesh, 24×24×24 k-mesh for the density of states): 9 s on 16 vCPUs (AMD EPYC)."]}}